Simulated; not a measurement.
{"formula": "NaFe(AsO4)F", "space_group": "C2/c", "property": "refractive index and optical absorption", "method": {"name": "r²SCAN+U by independent particles, moved to HSE06's gap, without excitons, local fields, phonons or spin–orbit coupling", "program": "dft", "known_error": "We have no test on magnets, and in our tests on 54 other crystals with direct gaps over 1.2 eV, it missed the refractive index measured below the gap by 3% on average."}, "notes": ["In a magnet one shift for all transitions is crude, and those within an ion's own shell, which colour many such crystals, are missing.", "The onsets share the error of HSE06's gap. In our tests on 44 magnetic insulators of 3d metals, HSE06 missed the measured gap, mostly an edge of absorption, by 0.7 eV on average, and was usually too wide.", "The remaining notes are on the crystal's structure and ground state.", "In our tests on oxides, the gap in r²SCAN with a U missed measured ones by 0.5 eV on average, and was about as often too wide as too narrow.", "r²SCAN+U can choose the wrong magnetic order, or give one to a crystal that really has none."], "structure": {"cell": {"a": 6.723, "b": 8.735, "c": 7.353, "beta": 115.83}, "sites": [["Na", "4e", 0, 0.3333, 0.25], ["Fe", "4a", 0, 0, 0], ["As", "4e", 0, 0.686, 0.25], ["O", "8f", 0.1105, 0.2059, 0.6259], ["O", "8f", 0.1905, 0.433, 0.9168], ["F", "4e", 0, 0.079, 0.25]], "relaxed_in": "r²SCAN+U (U = 2.5 eV on Fe)", "starting_structure": "a calculated one from the Materials Project"}, "values": {"refractive_index_at_long_wavelengths": 1.78, "electronic_permittivity": 3.17, "refractive_index_at_589_nm": 1.82, "refractive_index_at_589_nm_by_polarisation": {"along c": 1.76, "along b": 1.85, "perpendicular to the bc plane": 1.85}, "birefringence_at_long_wavelengths": 0.076, "birefringence_at_589_nm": 0.095, "abbe_number": 25, "onset_of_direct_absorption_at_1_per_μm_eV": 3.99, "onset_above_band_gap_eV": 0.16, "onset_of_direct_absorption_at_10_per_μm_eV": 4.52, "direct_absorption_at_589_nm_per_μm": 0, "efficiency_of_an_ideal_solar_cell_0.5_μm_thick_by_direct_absorption_percent": 0.0}, "ground_state": {"method": "r²SCAN+U", "program": "dft", "energy_above_hull_meV_per_atom": 0, "magnetic_order": "antiferromagnetic"}, "notes_on_the_results": {"notes": ["Every transition is moved up by 1.14 eV, which makes the least direct gap 3.84 eV, as in HSE06. That is also its band gap, to within 0.02 eV.", "The transition across r²SCAN+U's least direct gap is forbidden or nearly so: its Kane energy 2|p|²/m is under 0.01 eV. The first transition at that point whose mean Kane energy is 1 eV or more lies 2.76 eV higher.", "Some polarisation reaches 1 per μm at 3.93 eV, and at 4.10 eV all of them do, a spread of 0.17 eV. The first polarisation lies nearly perpendicular to the bc plane and the last at 7° from c, 88° apart.", "Up to 11 eV, the mean ε₂, smoothed by 0.1 eV, has peaks of 2.0 at 4.7 eV, 3.0 at 5.8 eV, 1.9 at 8.7 eV and 1.7 at 9.5 eV."]}, "run_times": {"this_property": ["HSE06 single point with band energies (32 atoms, 3×3×3 k-mesh, bands at 8 k-points, spin-polarised): 48 s on 16 vCPUs (AMD EPYC).", "r²SCAN+U single point with independent-particle optics (32 atoms, 120 k-points, 60-point k-mesh for the optics, 250 bands, k·p interpolation between the k-points, spin-polarised): 98 s on 16 vCPUs (AMD EPYC).", "r²SCAN+U single point with independent-particle optics (32 atoms, 120 k-points, 1 k-point for the optics, 68 empty bands, spin-polarised): 51 s on 16 vCPUs (AMD EPYC).", "Together these used 53 vCPU-minutes."]}}